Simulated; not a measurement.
{"formula": "Na2Ti2Si2O9", "space_group": "Pbcn", "property": "band gap", "method": {"name": "HSE06, without phonons or spin–orbit coupling, but for the values that name the coupling", "program": "dft"}, "notes": ["Coordinates of k are in the reciprocal axes of the conventional cell."], "values": {"band_gap_eV": 5.09, "gap_type": "indirect", "valence_top_at": "zone-boundary point k = (0, 0.5, 0)", "conduction_bottom_at": "Γ", "least_direct_gap_eV": 5.16, "least_direct_gap_at": "Γ", "band_gap_with_spin_orbit_eV": 5.09}, "structure": {"cell": {"a": 8.691, "b": 5.229, "c": 14.486}, "sites": [["Na", "8d", 0.062, 0.1416, 0.1538], ["Ti", "8d", 0.1515, 0.3686, 0.8304], ["Si", "8d", 0.1579, 0.298, 0.527], ["O", "4c", 0, 0.505, 0.25], ["O", "8d", 0.0079, 0.2562, 0.927], ["O", "8d", 0.1659, 0.2984, 0.4157], ["O", "8d", 0.1817, 0.0575, 0.7764], ["O", "8d", 0.2343, 0.437, 0.0676]], "relaxed_in": "r²SCAN", "starting_structure": "a measured one from the Crystallography Open Database"}, "ground_state": {"method": "r²SCAN", "program": "dft", "energy_above_hull_meV_per_atom": 0, "band_gap_eV": 3.83, "magnetic_order": "none"}, "notes_on_the_results": {"notes": ["Spin–orbit coupling doesn't change the gap in r²SCAN on this structure, and so is taken not to change HSE06's."], "on_the_method": {"known_error": "In our tests on 35 oxides of early transition metals to which it gave over 4 eV, HSE06's gap was always wider than the measured one, mostly an edge of absorption, by 1.0 eV on average."}}, "run_times": {"this_property": ["HSE06 single point with band energies (60 atoms, 18 k-points, bands at 9 k-points): 82 s on 32 vCPUs (Intel Xeon).", "r²SCAN+SOC single point with band energies (60 atoms, 16 k-points, with a search for the band edges over many further k-points): 43 s on 16 vCPUs (AMD EPYC).", "Together these used 55 vCPU-minutes.", "Of these, the runs added for a study of the band edges with spin–orbit coupling (methods run: r²SCAN+SOC) used 11 vCPU-minutes.", "A calculation may also rest on runs that weren't added for it."]}}